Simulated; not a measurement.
{"material": "amorphous Ge₃₈Te₆₂", "family": "selector and phase-change alloys", "design": {"base": "Ge", "second": "Te", "second_percent": 62, "third": null, "third_percent": 0, "fourth": null, "fourth_percent": 0}, "nominal_atomic_percent": {"Ge": 38.0, "Te": 62.0}, "method": "A learned potential (a NEP) cooled 6 melts of about 100 atoms (starting temperature 1200 K) at 0.7 to 2.1 K/ps, under 0.3 GPa, and another, PET-MAD, annealed them. r²SCAN+rVV10 then relaxed each glass's atoms and volume at 0 K. The melts were cooled under a load, which was chosen to bring six trial glasses near their measured densities. So fast a quench leaves more disorder than a real glass has, and the composition may really crystallise or unmix. The cells were relaxed in r²SCAN+rVV10 at one k-point, without spin, first by VASP and then more tightly by our DFT code, which moved a cell's atoms by up to 0.84 Å. The density, the neighbours, the spectrum and HSE06's levels are our DFT code's, of the cells as it left them. The moduli, the formation energy and any dielectric constant are VASP's, of the cells as VASP had left them. A cell counts as relaxed if no force is over 0.15 eV/Å. A learned potential proposes how the ions follow a strain or a field, and directions in which it slides are pinned. That can leave one cell's modulus a fifth too high. The moduli are Voigt's averages, an upper bound. Neighbours are counted within 0.4 Å of the sum of their covalent radii but not across four-membered rings, and their means are over the atoms. The mean bond length averages each kind of bond's median. The formation energy is from the elements' crystals and molecules, whose runs had their own cutoff and k-meshes, with no correction. The electrons' responses are plain r²SCAN's. The spectrum is our DFT code's, of independent electrons on a 2×2×2 mesh, with the empty bands raised by HSE06's shift. Tauc's line is fitted where α is 100,000 to 400,000 per cm. The index is at 1550 nm, from that spectrum alone. The index leaves out the defects' absorption, below the Tauc gap or under 0.25 eV in r²SCAN. A nearly gapless cell's index can be a fifth from the others'. The gap between a cell's HSE06 levels is left out where its gap at Γ in r²SCAN+rVV10 is under 0.25 eV, as such a cell may have a lower state with spin. In plain r²SCAN the mean gap of the cells whose HSE06 gaps are given is 0.45 eV at Γ, but 0.33 eV on the spectrum's mesh, so a gap at Γ can overstate a cell's band gap.", "check_against_measurements": {"summary": "Against measurements on chalcogenide films and glasses, this method's mean error, and its root-mean-square error in a change, were: density 3% low and 4% (32 cases, and 1 with no value); Young's modulus 14% low and 20% (32 cases); index 7% high and 11% (18 cases); dielectric constant κ 4% high and 24% (8 cases, and 2 with no value); Tauc gap 22% low and 29% (27 cases). Over amorphous materials of all sorts, they were 1% high and 2% for 50 bond lengths, and 1% high and 13% for 53 coordination numbers. Between like materials the Tauc gap did no better than predicting no change. There were too few cases to judge dielectric constant κ. No formation energy or thermal conductivity was compared. The check didn't have our DFT code's relaxation, spectra and levels, so the errors with those are untested.", "properties": {"density": {"bar": "met", "least_change_taken_as_resolved": "10%"}, "Young's modulus": {"bar": "missed, with an error in a change of 20%, against a bar of 13% and 44% for predicting no change", "least_change_taken_as_resolved": "22%"}, "refractive index": {"bar": "missed, with an error in a change of 11%, against a bar of 3.5% and 22% for predicting no change", "least_change_taken_as_resolved": "13%"}, "mean bond length": {"bar": "missed, with an error in a change of 2.7% among films, against a bar of 2% and 22% for predicting no change", "least_change_taken_as_resolved": "4%"}, "mean coordination number": {"bar": "missed, with an error in a change of 13% (15% among films), against a bar of 10% and 69% for predicting no change", "least_change_taken_as_resolved": "17%"}}, "failed": {"Tauc gap, between like materials": "an error in a change of 29%, against a bar of 9% and 24% for predicting no change"}}, "density_g_per_cm3": {"mean": 5.419, "standard_error": 0.061, "cells": 4}, "youngs_modulus_gpa": null, "refractive_index": {"mean": 4.477, "standard_error": 0.057, "cells": 4}, "tauc_gap_ev": {"mean": 0.467, "standard_error": 0.043, "cells": 4}, "mean_coordination": {"mean": 2.77, "standard_error": 0.021, "cells": 4}, "mean_bond_length_angstrom": {"mean": 2.684, "standard_error": 0.005, "cells": 4}, "formation_energy_ev_per_atom": {"mean": 0.059, "standard_error": 0.002, "cells": 4}, "reuss_lower_bound_on_youngs_modulus_gpa": null, "neighbours": {"Ge": {"Ge": {"number": 0.316, "median_distance_angstrom": 2.574}, "Te": {"number": 3.197, "median_distance_angstrom": 2.675}}, "Te": {"Ge": {"number": 1.96, "median_distance_angstrom": 2.675}, "Te": {"number": 0.355, "median_distance_angstrom": 2.849}}}, "spectrum": {"note": "Near and below the gap it includes the defect states that so fast a quench leaves. There one cell's transition can dominate, and so coarse a mesh can exaggerate it. Points that those lowest transitions dominate are left out.", "photon_energy_ev": [1.0, 1.5, 2.0, 2.5, 3.0, 3.5], "epsilon_2": [7.594, 11.894, 13.965, 14.45, 14.653, 14.283]}, "each_cells_hse06_gap_between_levels_at_gamma_ev": [0.705, 0.569, 0.785, null], "hse06_shift_of_the_spectrum_ev": 0.276, "each_cells_refractive_index": [4.473, 4.318, 4.596, 4.58], "notes_on_the_results": {"why_null": "Values of youngs_modulus_gpa and reuss_lower_bound_on_youngs_modulus_gpa that aren't known to be sound are left out.", "remarks": ["3 of the 6 melts showed Bragg peaks at first, and ended amorphous only when cooled again, faster.", "2 of the 6 melts ended with crystallites or stacked layers, and are left out.", "Cell 1 gave no response to a field. As VASP had left it, its ε∞ was very uneven or far too large, as a level in the gap can make it, and is left out.", "Cell 4 gave no response to a field. As VASP had left it, its gap in r²SCAN is under 0.25 eV, which is too narrow for a finite field.", "HSE06's highest filled and lowest empty levels at Γ may be a defect's.", "HSE06's shift is how much further apart it puts the six levels on each side of the gap, on average, than r²SCAN does.", "Tauc's line is fitted to the cells' mean r²SCAN spectrum of independent electrons, raised by HSE06's shift, where α is 100,000 to 400,000 cm⁻¹.", "The cells that have a spectrum have a mean density of 5.419 g/cm³.", "These cells' mean spectrum absorbs at the index's wavelength (α is about 50,000 cm⁻¹), so that figure is the real part."]}, "run_times": ["melt and quench on a learned NEP in LAMMPS, and an anneal on PET-MAD-S 1.6, 6 runs (100 atoms): 1,000 to 1,334 s each on 4 vCPUs (AMD EPYC).", "r²SCAN+rVV10 relaxation in our DFT code, 4 runs (100 atoms): 80 to 233 s each on 8 vCPUs (AMD EPYC).", "r²SCAN optical spectrum and HSE06 levels in our DFT code, 4 runs (100 atoms): 122 to 462 s each on 16 vCPUs (AMD EPYC, Intel Xeon)."]}